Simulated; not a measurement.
{"series": "The ions of TiClₙ(NEt2), in the gas", "what_changes": "the number of Cl ligands, n", "about": "These values are gathered from the members' own records, and the series may have further members that aren't given here. A pair of members is compared in the methods that have both. The methods disagree on it if two put it in opposite orders, each by more than any stated margin, and it's otherwise too close to tell if one is within that margin. Signs are counted likewise. A percentage is null where the mean size is within the margin. Agreement between methods doesn't show that they're right.", "quantities": [{"quantity": "the vertical ionisation energy, in eV", "methods_and_checks": ["Single points in PySCF, in a triple-zeta basis with diffuse functions (quadruple zeta for CCSD(T)), on ωB97X-D3(BJ) structures, with a shared spin–orbit shift and, unless the value is vertical, zero-point energy. A member may never have been made. The check that follows covers only the members that are marked as within it. On 24 measured vertical ionisation energies of transition metals' compounds (d⁰ and d¹⁰ halides and oxides, metallocenes and two carbonyls), ωB97M-V is off by a mean of 0.22 eV (2.3%), which passes the limit of 5% that was set beforehand, as do its trends."], "members": [{"member": "Ti(NEt2)", "note": "The lowest state of Ti(NEt2)⁺ at the neutral's structure differs from the neutral's by more than one electron's orbital, so a spectrum's first strong band may be another's. The doublet of Ti(NEt2) lies too close to its quartet to be sure of its spin. Its own record has more doubts.", "ωB97M-V": 5.63, "PBE0-D3(BJ)": 5.76, "r²SCAN-D4": 5.84, "B2GP-PLYP-D3(BJ)": 5.67, "CCSD(T)": 5.77}, {"member": "TiCl2(NEt2)", "ωB97M-V": 7.83, "PBE0-D3(BJ)": 7.63, "r²SCAN-D4": 7.33, "B2GP-PLYP-D3(BJ)": 7.29}, {"member": "TiCl3(NEt2)", "ωB97M-V": 9.24, "PBE0-D3(BJ)": 9.03, "r²SCAN-D4": 8.87, "B2GP-PLYP-D3(BJ)": 9.28}], "agreement": {"margin": 0.05, "all methods": {"on_each_member's_sign": {"agree": 3, "disagree": 0}, "on_each_pair's_order": {"agree": 3, "disagree": 0}}, "PBE0-D3(BJ) against ωB97M-V": {"on_each_member's_sign": {"agree": 3, "disagree": 0}, "on_each_pair's_order": {"agree": 3, "disagree": 0}, "mean_difference": -0.0933, "mean_absolute_difference_as_percent_of_the_mean_size": 2.4, "mean_absolute_difference_in_changes_between_members_as_percent_of_their_mean_size": 9.4}, "r²SCAN-D4 against ωB97M-V": {"on_each_member's_sign": {"agree": 3, "disagree": 0}, "on_each_pair's_order": {"agree": 3, "disagree": 0}, "mean_difference": -0.22, "mean_absolute_difference_as_percent_of_the_mean_size": 4.8, "mean_absolute_difference_in_changes_between_members_as_percent_of_their_mean_size": 19.7}, "B2GP-PLYP-D3(BJ) against ωB97M-V": {"on_each_member's_sign": {"agree": 3, "disagree": 0}, "on_each_pair's_order": {"agree": 3, "disagree": 0}, "mean_difference": -0.153, "mean_absolute_difference_as_percent_of_the_mean_size": 2.7, "mean_absolute_difference_in_changes_between_members_as_percent_of_their_mean_size": 16.1}}}, {"quantity": "the adiabatic ionisation energy, in eV", "methods_and_checks": ["Single points in PySCF, in a triple-zeta basis with diffuse functions (quadruple zeta for CCSD(T)), on ωB97X-D3(BJ) structures, with a shared spin–orbit shift and, unless the value is vertical, zero-point energy. A member may never have been made. Each ion has the lowest form that any start reached. Other isomers weren't searched for, and may lie lower. The check that follows covers only the members that are marked as within it. On 23 measured adiabatic ionisation energies of transition metals' compounds (small oxides, carbonyls, Cp compounds and three monofluorides), ωB97M-V is off by a mean of 0.22 eV (2.9%), which passes the limit of 5% that was set beforehand, as do its trends."], "members": [{"member": "Ti(NEt2)", "note": "Ti(NEt2)⁺ has 2 new Ti–C contacts at a bonding distance (2.61 Å). So this value isn't comparable with an intact ion's. The doublet of Ti(NEt2) lies too close to its quartet to be sure of its spin. In B2GP-PLYP-D3(BJ), Ti(NEt2) slid away from the electronic state that it started in.", "ωB97M-V": 5.46, "PBE0-D3(BJ)": 5.54, "r²SCAN-D4": 5.6, "B2GP-PLYP-D3(BJ)": 5.49, "CCSD(T)": 5.53}, {"member": "TiCl2(NEt2)", "note": "TiCl2(NEt2)⁺ has 2 new Ti–C contacts at a bonding distance (2.31, 2.44 Å). So this value isn't comparable with an intact ion's.", "ωB97M-V": 7.43, "PBE0-D3(BJ)": 7.22, "r²SCAN-D4": 7.0, "B2GP-PLYP-D3(BJ)": 7.0}, {"member": "TiCl3(NEt2)", "note": "In ωB97M-V the form found of TiCl3(NEt2)⁺ lies 0.56 eV above TiCl3 and NEt2⁺ (rearranged), so it's at best metastable, and a loose complex of those would be lower.", "ωB97M-V": 8.56, "PBE0-D3(BJ)": 8.41, "r²SCAN-D4": 8.3, "B2GP-PLYP-D3(BJ)": 8.6}], "agreement": {"margin": 0.05, "all methods": {"on_each_member's_sign": {"agree": 3, "disagree": 0}, "on_each_pair's_order": {"agree": 3, "disagree": 0}}, "PBE0-D3(BJ) against ωB97M-V": {"on_each_member's_sign": {"agree": 3, "disagree": 0}, "on_each_pair's_order": {"agree": 3, "disagree": 0}, "mean_difference": -0.0933, "mean_absolute_difference_as_percent_of_the_mean_size": 2.1, "mean_absolute_difference_in_changes_between_members_as_percent_of_their_mean_size": 9.4}, "r²SCAN-D4 against ωB97M-V": {"on_each_member's_sign": {"agree": 3, "disagree": 0}, "on_each_pair's_order": {"agree": 3, "disagree": 0}, "mean_difference": -0.183, "mean_absolute_difference_as_percent_of_the_mean_size": 3.9, "mean_absolute_difference_in_changes_between_members_as_percent_of_their_mean_size": 18.4}, "B2GP-PLYP-D3(BJ) against ωB97M-V": {"on_each_member's_sign": {"agree": 3, "disagree": 0}, "on_each_pair's_order": {"agree": 3, "disagree": 0}, "mean_difference": -0.12, "mean_absolute_difference_as_percent_of_the_mean_size": 2.3, "mean_absolute_difference_in_changes_between_members_as_percent_of_their_mean_size": 15.2}}}, {"quantity": "the adiabatic electron affinity, in eV", "methods_and_checks": ["Single points in PySCF, in a triple-zeta basis with diffuse functions (quadruple zeta for CCSD(T)), on ωB97X-D3(BJ) structures, with a shared spin–orbit shift and, unless the value is vertical, zero-point energy. A member may never have been made. Each ion has the lowest form that any start reached. Other isomers weren't searched for, and may lie lower. The check that follows covers only the members that are marked as within it. On 36 measured adiabatic electron affinities of transition metals' compounds (mostly oxides and carbonyls, with only two halides), ωB97M-V is off by a mean of 0.20 eV (9.8%), which passes the limit of 12% that was set beforehand, as do its trends."], "members": [{"member": "Ti(NEt2)", "note": "The doublet of Ti(NEt2) lies too close to its quartet to be sure of its spin. In B2GP-PLYP-D3(BJ), Ti(NEt2) slid away from the electronic state that it started in.", "ωB97M-V": 0.74, "PBE0-D3(BJ)": 0.52, "r²SCAN-D4": 0.41, "B2GP-PLYP-D3(BJ)": 0.66, "CCSD(T)": 0.83}, {"member": "TiCl2(NEt2)", "ωB97M-V": 1.36, "PBE0-D3(BJ)": 1.24, "r²SCAN-D4": 1.09, "B2GP-PLYP-D3(BJ)": 1.13}, {"member": "TiCl3(NEt2)", "ωB97M-V": 2.31, "PBE0-D3(BJ)": 2.07, "r²SCAN-D4": 1.74, "B2GP-PLYP-D3(BJ)": 1.83}], "agreement": {"margin": 0.05, "all methods": {"on_each_member's_sign": {"agree": 3, "disagree": 0}, "on_each_pair's_order": {"agree": 3, "disagree": 0}}, "PBE0-D3(BJ) against ωB97M-V": {"on_each_member's_sign": {"agree": 3, "disagree": 0}, "on_each_pair's_order": {"agree": 3, "disagree": 0}, "mean_difference": -0.193, "mean_absolute_difference_as_percent_of_the_mean_size": 13.2, "mean_absolute_difference_in_changes_between_members_as_percent_of_their_mean_size": 7.6}, "r²SCAN-D4 against ωB97M-V": {"on_each_member's_sign": {"agree": 3, "disagree": 0}, "on_each_pair's_order": {"agree": 3, "disagree": 0}, "mean_difference": -0.39, "mean_absolute_difference_as_percent_of_the_mean_size": 26.5, "mean_absolute_difference_in_changes_between_members_as_percent_of_their_mean_size": 19.1}, "B2GP-PLYP-D3(BJ) against ωB97M-V": {"on_each_member's_sign": {"agree": 3, "disagree": 0}, "on_each_pair's_order": {"agree": 3, "disagree": 0}, "mean_difference": -0.263, "mean_absolute_difference_as_percent_of_the_mean_size": 17.9, "mean_absolute_difference_in_changes_between_members_as_percent_of_their_mean_size": 25.5}}}, {"quantity": "the peak of the total cross section for ionisation by electrons, in Å²", "methods_and_checks": ["The binary-encounter-Bethe (BEB) model, on PySCF's Hartree–Fock orbitals with its threshold moved to DFT's ionisation energy, or on G₀W₀'s levels from ωB97X-D3(BJ). Both have core potentials beyond Ne. On 1 measured peak cross section of a transition metal's compound, BEB on Hartree–Fock's levels is off by 0.30 Å² (2.0%), but that is too few to judge."], "members": [{"member": "Ti(NEt2)", "note": "The doublet of Ti(NEt2) lies too close to its quartet to be sure of its spin. In B2GP-PLYP-D3(BJ), Ti(NEt2) slid away from the electronic state that it started in.", "BEB on Hartree–Fock's levels": 18.3, "BEB on G₀W₀'s levels": 20.4}, {"member": "TiCl2(NEt2)", "BEB on Hartree–Fock's levels": 21.6, "BEB on G₀W₀'s levels": 24.5}, {"member": "TiCl3(NEt2)", "BEB on Hartree–Fock's levels": 23.9, "BEB on G₀W₀'s levels": 27.4}], "agreement": {"BEB on G₀W₀'s levels against BEB on Hartree–Fock's levels": {"on_each_member's_sign": {"agree": 3, "disagree": 0}, "on_each_pair's_order": {"agree": 3, "disagree": 0}, "mean_difference": 2.83, "mean_absolute_difference_as_percent_of_the_mean_size": 13.3, "mean_absolute_difference_in_changes_between_members_as_percent_of_their_mean_size": 25.0}}}, {"quantity": "the mean static electronic polarisability, in Å³", "methods_and_checks": ["ωB97M-V without its VV10 term, in PySCF, with all electrons in x2c-TZVPPall and diffuse functions. The polarisability is the electronic part alone, from the dipole in small static fields. The check that follows covers only the members that are marked as within it. On 16 measured polarisabilities (of hydrides, halides, three metallocenes and OsO4), ωB97M-V is off by a mean of 0.31 Å³ (3.6%), which passes the limit of 6% that was set beforehand, as do its trends."], "members": [{"member": "Ti(NEt2)", "note": "The doublet of Ti(NEt2) lies too close to its quartet to be sure of its spin. In B2GP-PLYP-D3(BJ), Ti(NEt2) slid away from the electronic state that it started in.", "ωB97M-V": 24.4}, {"member": "TiCl2(NEt2)", "ωB97M-V": 18.5}, {"member": "TiCl3(NEt2)", "ωB97M-V": 20.7}]}]}